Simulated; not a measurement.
{"formula": "Ti8Ge2Sb", "space_group": "C2/m", "property": "relaxed structure and formation energy", "method": {"name": "r²SCAN", "program": "dft", "known_error": "On alloys and other crystals with few anions or none in our tests, it missed measured formation enthalpies by 0.05 eV per atom and volumes by 1.5% on average. Its competing phases and elements may have used any of our builds. Put on one zero, their energies agreed within 0.13 meV per atom in nine of ten, but about one magnetic run in fifty ended in another state."}, "notes": ["A learned potential took the relaxation's first steps, and DFT finished it. No distortion of lower symmetry was looked for, except any that an order of spins or orbitals brings, so the crystal may be unstable against one.", "The values with spin–orbit coupling rest on a further run, with no atom moved and the spins started along c. All the others leave it out.", "The hull is built from a list of measured and predicted phases of these elements, in the same method. Most of those were relaxed by a learned potential and then loosely by DFT, which in a few left the potential's cell as it was.", "In our tests the cohesive energies of 22 transition metals missed by 0.4 eV per atom on average, and a compound carries its elements' errors in proportion.", "The states at the Fermi level are averaged over about 0.1 eV.", "A label such as Ti1 counts that element's sites, in the structure's order.", "The formation energy is relative to ω-Ti (lower in r²SCAN than its usual form), diamond Ge and rhombohedral Sb.", "Our list of phases has no other structure of this formula, so none was compared.", "r²SCAN can give a metal moments that are too large, or that the real one lacks, and can choose the wrong order."], "values": {"formation_energy_eV_per_atom": -0.451, "energy_above_hull_meV_per_atom": 76, "cohesive_energy_eV_per_atom": 4.79, "band_gap_eV": 0.0, "states_at_fermi_level_per_eV_per_atom": 0.77, "unenhanced_sommerfeld_coefficient_mJ_per_K2_per_mol_of_atoms": 1.81, "density_g_per_cm3": 5.82, "volume_Å3_per_atom": 16.87, "magnetic_order": "antiferromagnetic", "kind_of_order_is_decided_in_this_method": true, "net_moment_μB_per_formula_unit": 0.0, "formation_energy_with_spin_orbit_eV_per_atom": -0.451, "band_gap_with_spin_orbit_eV": 0.0, "states_at_fermi_level_with_spin_orbit_per_eV_per_atom": 0.77, "dimensions_of_bonding": 3, "is_polar": false, "nearest_neighbours_Å": {"Ti–Ge": 2.63, "Ti–Sb": 2.77}, "neighbours": {"Ti1": "3 Ge (2 at 2.63 and 1 at 3.34 Å), 10 Ti at 2.72 to 3.41 Å and 1 Sb at 2.77 Å", "Ti2": "3 Ge (1 at 2.68 and 2 at 2.87 Å), 9 Ti (6 at 2.76 to 2.84 and 3 at 3.26 to 3.41 Å) and 1 Sb at 2.89 Å", "Ti3": "3 Ge (1 at 2.71 and 2 at 2.76 Å), 8 Ti at 2.79 to 3.26 Å and 2 Sb at 3.01 Å", "Ti4": "2 Ge at 2.68 and 3.08 Å, 9 Ti at 2.72 to 3.35 Å and 2 Sb at 2.98 Å", "Ge": "11 Ti at 2.63 to 3.34 Å", "Sb": "12 Ti at 2.77 to 3.01 Å [cuboctahedron]"}, "shortest_distances_of_other_pairs_Å": {"Ge–Sb": 3.7, "Ge–Ge": 3.81}, "lowest_mixture_of_other_formulas": [{"formula": "Ti2Ge", "space_group": "P-62m", "share_of_atoms": 0.545, "formation_energy_eV_per_atom": -0.67, "structure_is_from": "Alexandria"}, {"formula": "Ti3Sb", "space_group": "Pm-3n", "share_of_atoms": 0.364, "formation_energy_eV_per_atom": -0.444, "structure_is_from": "the Materials Project"}, {"formula": "Ti", "share_of_atoms": 0.091}], "energy_above_that_mixture_meV_per_atom": 76}, "structure": {"cell": {"a": 13.959, "b": 4.365, "c": 6.948, "beta": 118.75}, "sites": [["Ti", "4i", 0.0931, 0, 0.454], ["Ti", "4i", 0.1802, 0, 0.9053], ["Ti", "4i", 0.3365, 0, 0.7633], ["Ti", "4i", 0.4681, 0, 0.256], ["Ge", "4i", 0.3012, 0, 0.3439], ["Sb", "2a", 0, 0, 0]], "relaxed_in": "r²SCAN", "before_relaxation": {"source": "a calculated one from the Alexandria database", "space_group": "C2/m", "cell": {"a": 13.886, "b": 4.348, "c": 6.933, "beta": 117.48}, "sites": [["Ti", "4i", 0.0939, 0, 0.4528], ["Ti", "4i", 0.1789, 0, 0.9032], ["Ti", "4i", 0.336, 0, 0.7621], ["Ti", "4i", 0.4663, 0, 0.2494], ["Ge", "4i", 0.2985, 0, 0.3395], ["Sb", "2a", 0, 0, 0]]}}, "run_times": {"relaxation_and_ground_state": ["The learned potential PET-MAD, first guess at the structure, which DFT may not use (11 atoms): 12 s on 4 vCPUs (Intel Xeon).", "r²SCAN single point, 2 runs (11 atoms): 13 s (200 k-points, light settings) and 20 s (48 k-points, spin-polarised) on 4 vCPUs (AMD EPYC).", "r²SCAN single point, 31 runs (spin-polarised): from 7 s (11 atoms, 200 k-points, light settings) to 97 s (22 atoms, 120 k-points, light settings) on 16 vCPUs, summing to 18 min.", "r²SCAN relaxation, 2 runs (spin-polarised): 44 s (22 atoms, 135 k-points, 8 steps) and 46 s (11 atoms, 225 k-points, 9 steps) on 16 vCPUs (AMD EPYC).", "r²SCAN single point (11 atoms, 200 k-points, spin-polarised, light settings): 68 s on 16 vCPUs (AMD EPYC).", "r²SCAN single point with band energies (22 atoms, 240 k-points, bands at 182 k-points, spin-polarised): 80 s on 16 vCPUs (AMD EPYC).", "r²SCAN single point with density of states (22 atoms, 70 k-points, 560-point k-mesh for the density of states, spin-polarised): 32 s on 16 vCPUs (AMD EPYC).", "r²SCAN+SOC single point with density of states (22 atoms, 70 k-points, 560-point k-mesh for the density of states): 3.3 min on 16 vCPUs (AMD EPYC).", "Together these used 6.9 vCPU-hours."]}}